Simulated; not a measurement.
{"formula": "Sr2Sn(OH)8", "space_group": "P2_1/c", "property": "spin–orbit splittings at the band edges", "method": {"name": "r²SCAN with spin–orbit coupling", "program": "dft", "known_error": "In our tests on 11 semiconductors with no atom heavier than tellurium, r²SCAN's split-off energies were typically 5% under the measured ones (in Carrier and Wei, arXiv:cond-mat/0403409), while its gaps are usually too narrow, and its spin splittings have had only one test against measurement (Sakano et al., arXiv:1205.3005)."}, "notes": ["The bands, and so the gap, were made self-consistent with spin–orbit coupling, with no atom moved.", "The crystal has an inversion, which with time reversal keeps every level twofold, so no band's spins are split.", "Coordinates of k are in the reciprocal axes of the conventional cell.", "The remaining notes are on the crystal's structure and ground state.", "The gap in r²SCAN is typically 20 to 30% too narrow, by our tests."], "caution": "The crystal's structure or ground state is in some doubt; see the notes after the results.", "values": {"r²SCAN_gap_without_the_coupling_eV": 4.64, "r²SCAN_gap_with_the_coupling_eV": 4.64, "valence_top_at": "near k = (0.1, 0, −0.07)", "conduction_bottom_at": "Γ", "valence_spin_splitting_meV": 0, "valence_spin_splitting_coefficient_α_eV_Å": 0, "conduction_spin_splitting_meV": 0, "conduction_spin_splitting_coefficient_α_eV_Å": 0}, "structure": {"cell": {"a": 5.998, "b": 11.065, "c": 6.102, "beta": 112.88}, "sites": [["Sr", "4e", 0.2738, 0.1294, 0.6044], ["Sn", "2a", 0, 0, 0], ["O", "4e", 0.0159, 0.1723, 0.8702], ["O", "4e", 0.1175, 0.5605, 0.2442], ["O", "4e", 0.3524, 0.0268, 0.2402], ["O", "4e", 0.4435, 0.7267, 0.4706], ["H", "4e", 0.144, 0.6997, 0.7365], ["H", "4e", 0.2397, 0.6241, 0.3257], ["H", "4e", 0.3624, 0.7416, 0.0673], ["H", "4e", 0.4231, 0.0858, 0.1686]], "relaxed_in": "r²SCAN", "starting_structure": "a measured one from the Crystallography Open Database"}, "ground_state": {"method": "r²SCAN", "program": "dft", "energy_above_hull_meV_per_atom": 0, "magnetic_order": "none"}, "notes_on_the_results": {"notes": ["Without the coupling, neither edge is a threefold level that lies clear of the other bands, so no split-off energy is given.", "The remaining notes are on the crystal's structure and ground state.", "Learned potentials relaxed some other structures of this formula and put them higher, and DFT didn't calculate them, so one may still be lower."]}, "run_times": {"this_property": ["r²SCAN+SOC single point with band energies (38 atoms, 24 k-points, with a search for the band edges over many further k-points): 25 s on 16 vCPUs (AMD EPYC)."]}}